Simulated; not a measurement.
{"formula": "K2NaTcO4", "space_group": "I-4", "property": "relaxed structure and formation energy", "method": {"name": "r²SCAN", "program": "dft", "known_error": "On oxides and halides in our tests, it missed measured formation enthalpies by 0.07 eV per atom and volumes by 1% on average. Its competing phases and elements may have used any of our builds. Put on one zero, their energies agreed within 0.13 meV per atom in nine of ten, but about one magnetic run in fifty ended in another state."}, "notes": ["A learned potential took the relaxation's first steps, and DFT finished it. No distortion of lower symmetry was looked for, except any that an order of spins or orbitals brings, so the crystal may be unstable against one.", "The hull is built from a list of measured and predicted phases of these elements, in the same method. Most of those were relaxed by a learned potential and then loosely by DFT, which in a few left the potential's cell as it was.", "In our tests the cohesive energies of 22 transition metals missed by 0.4 eV per atom on average, and a compound carries its elements' errors in proportion.", "The density takes Tc's mass number as 98.", "A label such as K1 counts that element's sites, in the structure's order.", "The formation energy is relative to bcc K, bcc Na, hcp Tc and O₂ molecules.", "Our list of phases has no other structure of this formula, so none was compared.", "Technetium has no stable isotope, so this crystal is radioactive."], "structure": {"cell": {"a": 6.046, "c": 7.365}, "sites": [["K", "2a", 0, 0, 0], ["K", "2c", 0, 0.5, 0.25], ["Na", "2b", 0, 0, 0.5], ["Tc", "2d", 0, 0.5, 0.75], ["O", "8g", 0.1666, 0.2736, 0.6651]], "relaxed_in": "r²SCAN", "before_relaxation": {"source": "a calculated one from the Alexandria database", "space_group": "I-4", "cell": {"a": 6.113, "c": 7.647}, "sites": [["K", "2a", 0, 0, 0], ["K", "2c", 0, 0.5, 0.25], ["Na", "2b", 0, 0, 0.5], ["Tc", "2d", 0, 0.5, 0.75], ["O", "8g", 0.1662, 0.2733, 0.6654]]}}, "values": {"formation_energy_eV_per_atom": -1.715, "energy_above_hull_meV_per_atom": 42, "cohesive_energy_eV_per_atom": 4.27, "band_gap_eV": 0.75, "gap_is_direct": false, "least_direct_gap_eV": 0.99, "density_g_per_cm3": 3.25, "volume_Å3_per_atom": 16.83, "magnetic_order": "none", "dimensions_of_bonding": 3, "is_polar": false, "nearest_neighbours_Å": {"Tc–O": 1.81, "Na–O": 2.29, "K–O": 2.68}, "neighbours": {"K1": "8 O (4 at 2.72 and 4 at 3.14 Å)", "K2": "8 O (4 at 2.68 and 4 at 3.50 Å)", "Na": "4 O at 2.29 Å [NaO₄ tetrahedron, angles 106 to 116°]", "Tc": "4 O at 1.81 Å [TcO₄, with angles of 97 and 140°]", "O": "1 Tc at 1.81 Å, 1 Na at 2.29 Å and 4 K (2 at 2.68 to 2.72 and 2 at 3.14 to 3.50 Å)"}, "shortest_distances_of_other_pairs_Å": {"K–K": 3.54, "K–Na": 3.54, "K–Tc": 3.54, "Na–Tc": 3.54}, "lowest_mixture_of_other_formulas": [{"formula": "K4TcO5", "space_group": "I4", "share_of_atoms": 0.625, "formation_energy_eV_per_atom": -1.722, "structure_is_from": "Alexandria"}, {"formula": "Na2TcO3", "space_group": "C2/m", "share_of_atoms": 0.375, "formation_energy_eV_per_atom": -1.815, "structure_is_by_analogy": true}], "energy_above_that_mixture_meV_per_atom": 42}, "notes_on_the_results": {"notes": ["Through its 4 O, Na shares corners with 4 Tc. Through its 4 O, Tc shares corners with 4 Na. That count leaves out K.", "No moments survive from a start with parallel spins.", "The band gap is indirect, from Γ to the zone-boundary point k = (0, 0, 1). The least direct gap lies at Γ. Here k is in the reciprocal axes of the conventional cell.", "At its size, the gap in r²SCAN is typically 20 to 40% too narrow, by our tests, and can be under half the real one."]}, "run_times": {"relaxation_and_ground_state": ["The learned potential PET-MAD, first guess at the structure, which DFT may not use (8 atoms): 11 s on 4 vCPUs (AMD EPYC).", "r²SCAN single point, 3 runs (8 atoms): from 9 s (4×4×4 k-mesh, spin-polarised) to 10 s (288 k-points) on 4 vCPUs (Intel Xeon), summing to 29 s.", "r²SCAN relaxation (8 atoms, 5×5×5 k-mesh, 6 steps): 11 s on 4 vCPUs (Intel Xeon).", "r²SCAN single point with band energies, 2 runs (8 atoms, 192 k-points): 7 s (bands at 6 k-points) and 21 s (bands at 149 k-points) on 4 vCPUs (Intel Xeon).", "Together these used 5.3 vCPU-minutes."]}}